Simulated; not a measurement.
{"formula": "C14H30CoN2O16", "space_group": "P-1", "property": "relaxed structure and formation energy", "method": {"name": "r²SCAN+U+rVV10 (U = 2.3 eV on Co)", "program": "dft", "known_error": "On molecular and organic crystals with hydrogen in our tests, none with a Hubbard U, it put 14 formation energies 0.1 eV per atom below their measured enthalpies, and made volumes 5% too small, on average. Its competing phases and elements may have used one too. Put on one zero, their energies agreed within 0.13 meV per atom in nine of ten, but about one magnetic run in fifty ended in another state."}, "notes": ["The hull is built from a list of measured and predicted phases of these elements, in the same method. Most of those were relaxed by a learned potential and then loosely by DFT, which in a few left the potential's cell as it was.", "The energies of the metals with a U, and of O₂, F₂ and Cl₂, each have a shift that is fitted to measured formation enthalpies.", "The formation energy leaves out zero-point energy, which matters with so much hydrogen, and in our tests those of compounds rich in N–H bonds lay 0.06 to 0.19 eV per atom below their measured enthalpies.", "An organic compound can lie far above the hull and still keep, since its bonds change only over high barriers.", "The groups are judged by their atoms' distances, and leave out bonds to metals.", "A label such as H1 counts that element's sites, in the structure's order.", "The formation energy is relative to N₂ molecules, H₂ molecules, Co's fitted energy, graphite and O₂'s fitted energy.", "Our list of phases has no other structure of this formula, so none was compared.", "In our tests on oxides, the gap in r²SCAN with a U missed measured ones by 0.5 eV on average, and was about as often too wide as too narrow.", "r²SCAN+U+rVV10 can choose the wrong magnetic order, or give one to a crystal that really has none."], "caution": "Some of these results are doubtful; see the notes after them.", "structure": {"cell": {"a": 6.631, "b": 8.567, "c": 9.851, "alpha": 103.53, "beta": 100.2, "gamma": 105.62}, "sites": [["N", "2i", 0.1739, 0.0521, 0.6289], ["H", "2i", -0.0082, 0.1915, 0.7241], ["H", "2i", -0.0126, 0.4636, 0.8991], ["H", "2i", 0.0806, 0.251, 0.5796], ["H", "2i", 0.1266, 0.9638, 0.6829], ["H", "2i", 0.2054, 0.2801, 0.9508], ["H", "2i", 0.2899, 0.8525, 0.0027], ["H", "2i", 0.219, 0.5483, 0.8875], ["H", "2i", 0.2714, 0.0786, 0.4425], ["H", "2i", 0.3148, 0.9056, 0.4978], ["H", "2i", 0.3524, 0.9946, 0.1574], ["H", "2i", 0.3299, 0.7651, 0.1964], ["H", "2i", 0.3264, 0.1384, 0.6897], ["H", "2i", 0.382, 0.5701, 0.4906], ["H", "2i", 0.3661, 0.6122, 0.2497], ["H", "2i", 0.3779, 0.2117, 0.0218], ["Co", "1a", 0, 0, 0], ["C", "2i", 0.0125, 0.1429, 0.6172], ["C", "2i", 0.055, 0.4152, 0.3795], ["C", "2i", 0.1249, 0.3201, 0.2576], ["C", "2i", 0.1627, 0.6235, 0.6162], ["C", "2i", 0.2008, 0.9745, 0.4839], ["C", "2i", 0.2141, 0.5396, 0.4949], ["C", "2i", 0.3452, 0.7503, 0.7392], ["O", "2i", 0.0228, 0.161, 0.2067], ["O", "2i", 0.1293, 0.451, 0.9108], ["O", "2i", 0.2318, 0.8976, 0.0828], ["O", "2i", 0.2408, 0.1752, 0.9472], ["O", "2i", 0.2772, 0.4002, 0.2171], ["O", "2i", 0.3599, 0.7311, 0.864], ["O", "2i", 0.4127, 0.7373, 0.2735], ["O", "2i", 0.4742, 0.8654, 0.7093]], "relaxed_in": "r²SCAN+U+rVV10 (U = 2.3 eV on Co)", "before_relaxation": {"source": "a measured one from the Crystallography Open Database", "space_group": "P-1", "cell": {"a": 6.867, "b": 9.114, "c": 9.698, "alpha": 104.63, "beta": 98.04, "gamma": 109.66}, "sites": [["N", "2i", 0.1736, 0.0497, 0.6274], ["H", "2i", 0.025, 0.192, 0.718], ["H", "2i", 0.08, 0.497, 0.905], ["H", "2i", 0.105, 0.232, 0.578], ["H", "2i", 0.123, 0.977, 0.674], ["H", "2i", 0.245, 0.252, 0.982], ["H", "2i", 0.248, 0.857, 0.018], ["H", "2i", 0.251, 0.485, 0.921], ["H", "2i", 0.256, 0.048, 0.431], ["H", "2i", 0.269, 0.904, 0.487], ["H", "2i", 0.291, 0.966, 0.143], ["H", "2i", 0.315, 0.74, 0.21], ["H", "2i", 0.316, 0.125, 0.68], ["H", "2i", 0.365, 0.568, 0.505], ["H", "2i", 0.388, 0.636, 0.246], ["H", "2i", 0.391, 0.183, 0.003], ["Co", "1a", 0, 0, 0], ["C", "2i", 0.0358, 0.1458, 0.6193], ["C", "2i", 0.0573, 0.4126, 0.3823], ["C", "2i", 0.1265, 0.3187, 0.2606], ["C", "2i", 0.1581, 0.6277, 0.6172], ["C", "2i", 0.1848, 0.9645, 0.477], ["C", "2i", 0.2129, 0.5413, 0.4996], ["C", "2i", 0.3363, 0.7605, 0.7435], ["O", "2i", 0.0286, 0.1627, 0.2127], ["O", "2i", 0.1308, 0.448, 0.9167], ["O", "2i", 0.2038, 0.9022, 0.0871], ["O", "2i", 0.2567, 0.1717, 0.9568], ["O", "2i", 0.274, 0.3972, 0.2162], ["O", "2i", 0.3451, 0.7446, 0.8698], ["O", "2i", 0.4073, 0.7319, 0.2666], ["O", "2i", 0.464, 0.8738, 0.712]]}}, "values": {"formation_energy_eV_per_atom": -0.732, "energy_above_hull_meV_per_atom": 98, "band_gap_eV": 3.15, "gap_is_direct": true, "least_direct_gap_eV": 3.15, "density_g_per_cm3": 1.77, "volume_Å3_per_atom": 8.04, "magnetic_order": "ferromagnetic", "kind_of_order_is_decided_in_this_method": false, "net_moment_μB_per_formula_unit": 3.0, "covalent_groups_of_non_metals_per_formula_unit": {"C4H12N2": 1, "H2O": 8, "C10H2O8": 1}, "dimensions_of_bonding": 1, "is_polar": false, "nearest_neighbours_Å": {"H–O": 0.97, "N–H": 1.04, "H–C": 1.08, "C–O": 1.24, "C–C": 1.39, "Co–O": 2.1}, "neighbours": {"N": "2 H at 1.04 and 1.05 Å (108° apart) and 2 C at 1.49 Å (C–N–C 111°)", "H1, H3, H8, H9 and H13": "1 C at 1.08 to 1.09 Å", "H2": "1 O at 0.97 Å, facing 1 O at 2.20 Å (O–H···O 120°)", "H4": "1 N at 1.04 Å, facing 1 O at 1.91 Å (N–H···O 162°)", "H5, H11 and H15": "1 O at 0.97 to 0.98 Å, facing 1 O at 1.77 to 1.92 Å (O–H···O 160 to 172°)", "H6, H7, H10 and H14": "1 O at 0.98 to 1.01 Å, facing 1 O at 1.57 to 1.73 Å (O–H···O 168 to 176°)", "H12": "1 N at 1.05 Å, facing 1 O at 1.69 Å (N–H···O 159°)", "Co": "6 O (2 at 2.10, 2 at 2.11 and 2 at 2.13 Å) [CoO₆ octahedron, angles 83 to 97°]", "C1 and C5": "2 H at 1.09 Å (108 to 109° apart), 1 N at 1.49 Å and 1 C at 1.51 Å (N–C–C 111°)", "C2 and C4": "3 C at 1.39 to 1.51 Å", "C3 and C7": "2 O at 1.24 to 1.28 Å (125 to 126° apart) and 1 C at 1.51 Å", "C6": "1 H at 1.08 Å and 2 C at 1.39 Å (C–C–C 122°)", "O1": "1 C at 1.28 Å and 1 Co at 2.13 Å (C–O–Co 127°)", "O2 and O7": "2 H at 0.97 to 0.99 Å (105 to 107° apart)", "O3 and O4": "2 H at 0.98 to 1.01 Å (104 to 109° apart) and 1 Co at 2.10 to 2.11 Å", "O5, O6 and O8": "1 C at 1.24 to 1.27 Å"}, "lowest_mixture_of_other_formulas": [{"formula": "H2O", "space_group": "R-3", "share_of_atoms": 0.476, "formation_energy_eV_per_atom": -1.085, "structure_is_from": "the Materials Project"}, {"formula": "(NH4)2CO3·H2O", "space_group": "Pnma", "share_of_atoms": 0.27, "formation_energy_eV_per_atom": -0.868, "structure_is_from": "OQMD"}, {"formula": "C", "share_of_atoms": 0.196}, {"formula": "CoCO3", "space_group": "R-3c", "share_of_atoms": 0.053, "formation_energy_eV_per_atom": -1.506, "structure_is_from": "the Materials Project"}, {"formula": "Co", "share_of_atoms": 0.005}], "energy_above_that_mixture_meV_per_atom": 98}, "measured": ["The calculation began from the structure of COD 7702683 (Murugavel et al., Journal of the Chemical Society, Dalton Transactions, 2002, doi:10.1039/b105687p)."], "notes_on_the_results": {"notes": ["DFT reaches this structure both by itself and after a learned potential has taken the relaxation's first steps. No distortion of lower symmetry was looked for, except any that an order of spins or orbitals brings, so the crystal may be unstable against one.", "Another state ties with parallel spins, which are shown by convention.", "The lowest orders that were compared lie within 1 meV per magnetic atom of each other, so in this method the crystal would order only below about 10 K, if at all, unless other pairs of spins couple more strongly.", "Its volume ends 5% smaller and its cell's b ends 6% shorter than in the measured structure from which it began. The calculation leaves out thermal and zero-point expansion.", "The strongest bonds, judged by their lengths, form chains and separate C₄H₁₂N₂ and H₂O groups, and the shortest contact between those is H–O at 1.57 Å. That joins two of one kind of part, and not parts of different kinds. Between atoms other than H it is O–O at 2.57 Å.", "The lowest calculated mixture of competing phases rests on the fitted energy of Co, with which that metal's compounds are usually off by 0.1 eV for each of its atoms, and seldom by over 0.3. Alloys and other metal-rich compounds of Co are left out in r²SCAN+U+rVV10, and one of them might lower the mixture.", "The magnetic order is undecided, since the lowest states are too close to rank with confidence.", "Occupations of the d shells' natural orbitals, out of 1 for each spin, with U = 2.3 eV on Co: Co, majority 1.00 × 4, 0.99 and minority 1.00, 0.99, 0.11, 0.10, 0.02.", "The electrons with a U may settle in several states, and this is the lowest that a search found in this cell.", "The band gap is direct, at the zone-boundary point k = (0.5, −0.5, 0). Both edges of the gap belong to the minority spin. The valence bands are as high at the zone-boundary point k = (0, 0.5, −0.5), to within 0.01 eV. The conduction bands are as low at the zone-boundary point k = (0.5, 0, −0.5), to within 0.01 eV. Here k is in the reciprocal axes of the conventional cell."]}, "run_times": {"relaxation_and_ground_state": ["The learned potential PET-OMat, first guess at the structure, which DFT may not use (63 atoms): 31 s on 4 vCPUs (AMD EPYC).", "r²SCAN+U+rVV10 single point, 29 runs: from 8 s (63 atoms, 24 k-points, light settings) to 86 s (126 atoms, 36 k-points, spin-polarised, light settings) on 16 vCPUs, summing to 16 min.", "r²SCAN+U+rVV10 search for the lowest filling of the orbitals, 3 runs (63 atoms, 6 k-points, spin-polarised, light settings): 57 s to 2.5 min each on 16 vCPUs (AMD EPYC), summing to 5.2 min.", "r²SCAN+U+rVV10 relaxation, 9 runs (spin-polarised): from 21 s (63 atoms, 12 k-points, 2 steps) to 4.7 min (126 atoms, 12 k-points, 18 steps) on 16 vCPUs (AMD EPYC), summing to 21 min.", "r²SCAN+U+rVV10 single point with band energies, 2 runs (63 atoms, 96 k-points, spin-polarised): 76 s (bands at 92 k-points) and 76 s (bands at 55 k-points) on 16 vCPUs (AMD EPYC).", "Together these used 12 vCPU-hours."]}}